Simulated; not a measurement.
{"formula": "AgTeO3", "space_group": "P2_1/c", "property": "relaxed structure and formation energy", "method": {"name": "r²SCAN", "program": "our DFT code", "known_error": "On oxides and halides in our tests, it missed measured formation enthalpies by 0.07 eV per atom and volumes by 1% on average. Its competing phases and elements may have used any of our builds. Put on one zero, their energies agreed within 0.13 meV per atom in nine of ten, but about one magnetic run in fifty ended in another state."}, "notes": ["A learned potential took the relaxation's first steps, and DFT finished it. No distortion of lower symmetry was looked for, except any that an order of spins or orbitals brings, so the crystal may be unstable against one.", "The values with spin–orbit coupling rest on a further run, with no atom moved. All the others leave it out. In our tests on six compounds, our DFT code and VASP differed by 0.01 eV per atom on average in the coupling's effect on the formation energy.", "The hull is built from a list of measured and predicted phases of these elements, in the same method. Most of those were relaxed by a learned potential and then loosely by DFT, which in a few left the potential's cell as it was.", "In our tests the cohesive energies of 22 transition metals missed by 0.4 eV per atom on average, and a compound carries its elements' errors in proportion.", "A label such as Ag1 counts that element's sites, in the structure's order.", "The formation energy is relative to fcc Ag, trigonal Te and O₂ molecules.", "The relaxed crystal is itself among the listed phases, one from the Materials Project.", "r²SCAN puts Cu's and Ag's filled d levels too high, so such a compound's gap is typically 0.8 to 1.5 eV too narrow, and can close."], "values": {"formation_energy_eV_per_atom": -0.8, "energy_above_hull_meV_per_atom": 0, "cohesive_energy_eV_per_atom": 3.53, "band_gap_eV": 2.3, "gap_is_direct": false, "least_direct_gap_eV": 2.34, "density_g_per_cm3": 6.85, "volume_Å3_per_atom": 13.75, "magnetic_order": "none", "formation_energy_with_spin_orbit_eV_per_atom": -0.785, "band_gap_with_spin_orbit_eV": 2.25, "least_direct_gap_with_spin_orbit_eV": 2.3, "dimensions_of_bonding": 3, "is_polar": false, "nearest_neighbours_Å": {"Te–O": 1.85, "Ag–O": 2.36}, "neighbours": {"Ag1": "7 O at 2.46 to 2.61 Å and 2 Ag at 2.90 and 2.93 Å", "Ag2": "6 O at 2.36 to 2.84 Å and 2 Ag at 2.90 and 2.93 Å [1 more O at 3.31 Å]", "Te1": "6 O at 1.85 to 2.01 Å [TeO₆ octahedron, angles 78 to 99°]", "Te2": "4 O at 1.88 to 2.20 Å", "O1 and O2": "1 Te at 1.85 to 1.88 Å and 3 Ag at 2.36 to 2.61 Å", "O3": "2 Te at 2.00 and 2.01 Å (102° apart) and 1 Ag at 2.46 Å", "O4 and O6": "2 Te at 1.95 to 2.10 Å (123 to 125° apart) and 2 Ag at 2.42 to 2.84 Å", "O5": "2 Te at 1.90 and 2.20 Å (135° apart) and 2 Ag at 2.59 and 2.66 Å"}, "lowest_mixture_of_other_formulas": [{"formula": "Ag2TeO4", "space_group": "C2/c", "share_of_atoms": 0.7, "formation_energy_eV_per_atom": -0.679, "structure_is_from": "the Materials Project"}, {"formula": "TeO2", "space_group": "P4_32_12", "share_of_atoms": 0.3, "formation_energy_eV_per_atom": -1.056, "structure_is_from": "the Materials Project"}], "energy_above_that_mixture_meV_per_atom": -7}, "structure": {"cell": {"a": 5.963, "b": 11.628, "c": 9.058, "beta": 118.91}, "sites": [["Ag", "4e", 0.0689, 0.1749, 0.2188], ["Ag", "4e", 0.1051, 0.6427, 0.0351], ["Te", "4e", 0.4092, 0.1242, 0.0071], ["Te", "4e", 0.4282, 0.5747, 0.8128], ["O", "4e", 0.0894, 0.1871, 0.9395], ["O", "4e", 0.2743, 0.042, 0.4841], ["O", "4e", 0.2745, 0.5367, 0.445], ["O", "4e", 0.3597, 0.1459, 0.7751], ["O", "4e", 0.3884, 0.7399, 0.915], ["O", "4e", 0.4785, 0.0891, 0.2362]], "relaxed_in": "r²SCAN", "before_relaxation": {"source": "a calculated one from the Materials Project", "space_group": "P2_1/c", "cell": {"a": 6.025, "b": 11.827, "c": 9.221, "beta": 118.97}, "sites": [["Ag", "4e", 0.0719, 0.1734, 0.2234], ["Ag", "4e", 0.1075, 0.6451, 0.0304], ["Te", "4e", 0.4085, 0.1233, 0.0082], ["Te", "4e", 0.4341, 0.5758, 0.8138], ["O", "4e", 0.0851, 0.1854, 0.9387], ["O", "4e", 0.2685, 0.0419, 0.4838], ["O", "4e", 0.2732, 0.5372, 0.445], ["O", "4e", 0.3576, 0.1471, 0.7758], ["O", "4e", 0.3871, 0.741, 0.9116], ["O", "4e", 0.4768, 0.0877, 0.2369]]}}, "notes_on_the_results": {"notes": ["Through its 7 O, Ag1 shares a face with 1 Ag, edges with 1 Ag and 3 Te, and corners with 4 Ag and 5 Te. Through its 6 O, Ag2 shares a face with 1 Ag, edges with 2 Ag and 2 Te, and corners with 2 Ag (Ag–O–Ag 120 to 129°) and 5 Te. Through its 6 O, Te1 shares edges with 3 Ag and 1 Te, and corners with 5 Ag and 3 Te (Te–O–Te 123 to 135°). Through its 4 O, Te2 shares edges with 2 Ag, and corners with 5 Ag and 3 Te (Te–O–Te 123 to 135°).", "Another structure of this formula, one from the Materials Project in space group P2_1/m, is level with the crystal, and has nearly the same volume.", "No moments survive from a start with parallel spins.", "The band gap is indirect, from the zone-boundary point k = (0.5, 0, 0) to a point near k = (0.19, 0, −0.37). The least direct gap lies at a point near k = (0, 0.33, 0). Here k is in the reciprocal axes of the conventional cell."]}, "run_times": {"relaxation_and_ground_state": ["The learned potential PET-MAD, first guess at the structure, which DFT may not use (40 atoms): 22 s on 4 vCPUs (AMD EPYC).", "Our DFT code, r²SCAN single point, 2 runs (40 atoms): 21 s (24 k-points, spin-polarised) and 46 s (84 k-points) on 16 vCPUs (Intel Xeon).", "Our DFT code, r²SCAN single point (40 atoms, 12 k-points): 49 s on 4 vCPUs (Intel Xeon).", "Our DFT code, r²SCAN relaxation (40 atoms, 24 k-points, 10 steps): 77 s on 16 vCPUs (Intel Xeon).", "Our DFT code, r²SCAN single point with band energies, 2 runs (40 atoms, 24 k-points): 16 s (bands at 36 k-points) and 84 s (bands at 76 k-points) on 16 vCPUs.", "Our DFT code, r²SCAN+SOC single point with band energies (40 atoms, 12 k-points, bands at 15 k-points): 39 s on 16 vCPUs (Intel Xeon).", "Together these used 80 vCPU-minutes."]}}